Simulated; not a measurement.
{"series": "Planar faults in fcc Au", "what_changes": "the fault or slip", "about": "These values are gathered from the members' own records, and the series may have further members that aren't given here. A pair of members is compared in the methods that have both. The methods disagree on it if two put it in opposite orders, each by more than any stated margin, and it's otherwise too close to tell if one is within that margin. Signs are counted likewise. A percentage is null where the mean size is within the margin. Agreement between methods doesn't show that they're right.", "quantities": [{"quantity": "the fault's energy, in mJ/m²", "methods_and_checks": ["r²SCAN relaxed a member in the DFT code, with plane waves and PAW, and any other functional is a single point on that structure, scaled to its own volume but for HSE06 and TASK. Against measured intrinsic faults in eight fcc metals, three of them from compilations, the median error was 7% (11 mJ/m²) in r²SCAN, 9% in PBEsol and 21% in RPBE. Other stackings weren't checked, nor any hcp metal but Co."], "members": [{"member": "coherent twin boundary on (1 1 1)", "r2SCAN": 15.0, "PBEsol": 15.4, "RPBE": 12.3, "LDA": 15.5}, {"member": "extrinsic stacking fault on (1 1 1)", "r2SCAN": 31.6, "PBEsol": 33.5, "RPBE": 25.6, "LDA": 34.0}, {"member": "inclusion of four hexagonally stacked layers on (1 1 1)", "r2SCAN": 64.0, "PBEsol": 70.2, "RPBE": 51.5, "LDA": 72.8}, {"member": "intrinsic stacking fault on (1 1 1)", "r2SCAN": 30.8, "PBEsol": 32.4, "RPBE": 25.1, "LDA": 33.2}, {"member": "twin lamella three spacings thick on (1 1 1)", "r2SCAN": 30.9, "PBEsol": 30.0, "RPBE": 25.3, "LDA": 29.6}], "agreement": {"margin": 2.0, "all methods": {"on_each_member's_sign": {"agree": 5, "disagree": 0}, "on_each_pair's_order": {"agree": 7, "disagree": 0, "too_close_to_tell": 3}}, "PBEsol against r2SCAN": {"on_each_member's_sign": {"agree": 5, "disagree": 0}, "on_each_pair's_order": {"agree": 7, "disagree": 0, "too_close_to_tell": 3}, "mean_difference": 1.84, "mean_absolute_difference_as_percent_of_the_mean_size": 6.4, "mean_absolute_difference_in_changes_between_members_as_percent_of_their_mean_size": 15.9}, "RPBE against r2SCAN": {"on_each_member's_sign": {"agree": 5, "disagree": 0}, "on_each_pair's_order": {"agree": 7, "disagree": 0, "too_close_to_tell": 3}, "mean_difference": -6.5, "mean_absolute_difference_as_percent_of_the_mean_size": 18.9, "mean_absolute_difference_in_changes_between_members_as_percent_of_their_mean_size": 20.2}, "LDA against r2SCAN": {"on_each_member's_sign": {"agree": 5, "disagree": 0}, "on_each_pair's_order": {"agree": 7, "disagree": 0, "too_close_to_tell": 3}, "mean_difference": 2.56, "mean_absolute_difference_as_percent_of_the_mean_size": 8.9, "mean_absolute_difference_in_changes_between_members_as_percent_of_their_mean_size": 22.4}}}]}